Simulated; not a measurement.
{"subject": "A step of wet etching: the Ga–N bond of Ga(OH)₂(H₂O)–NHGa(OH)₂(H₂O), attacked in water by NH₃, with 3 further water molecules", "context": "The cluster is a free molecule that stands for one site of GaN, with no lattice to hold it. A metal starts with at most four neighbours here, fewer than it has in many solids, and so may react far more easily than its film. Its levels include its uptake of water, which is taken to be fast, so they aren't like for like with a nonmetal's. It can take up only the case's own few waters, which it shares with any second metal, so it may still have too few. The etchant is met in ammonia and the SC-1 clean. Clusters and etchants are crossed systematically, so this needn't be a workable etch, and one step's rate isn't a film's etch rate.", "cluster_smiles": "[OH][Ga]([OH])(<-[OH2])[NH:2][Ga:1]([OH])([OH])<-[OH2]", "etchant_smiles": "[NH3:3]", "numbered_atoms": "1 is the centre, 2 leaves it, and 3 or an atom like it attacks. Protons on N, O, S and halogens are free to move, so the names are of the starting forms.", "total_charge": 0, "method": {"search": "A learned potential (OrbMol-v2), with a correction for the solvent that we fitted to DFT, searched at random for the complexes, intermediates and saddles, with protons passing directly or by way of the other molecules. It kept only paths on which the named etchant breaks the named bond, though a water may bind the centre too, and which leave the cluster's other bonds whole. So an attack by another of the molecules, on another bond or on a capping group may be faster. It also left out structures with a further bridge to a metal, which can be much lower. Most of that search ran on a quicker network that we taught to copy the potential, which then refined the lowest. A second search tried more of the waters on each metal, and other ways of sharing them and their protons, at the minima and saddles of the likelier paths, and a third did so again at those that then seemed to decide the barrier. DFT converged those that seemed clearly lower, and ωB97M-V chose among them. B3LYP-D4 binds each of a metal's ligands about 10 kJ/mol more weakly than ωB97M-V. That, and its liking for H₃O⁺, were then allowed for in choosing those forms, the paths and the side wells. All structures are closed shells, so no path by way of radicals, or of the solid's own electrons and holes, was searched.", "structures_and_vibrations": "B3LYP-D4 in PySCF, in a C-PCM continuum of water with SMD's radii (but at least 2 Å for metals), then converged the lowest candidates, followed each saddle downhill to both its ends by relaxations in short steps, and gave the vibrations, by differences of its forces. Its basis is def2-SVP on H to F, and def2-TZVP on heavier atoms without the main groups' f functions, with diffuse functions on N, chalcogens and halogens. Every structure, vibration and energy here is from DFT or beyond. ", "energies": "Final energies are single points by PySCF, in the def2-TZVPD basis with density fitting, in SMD's continuum of water at 25 °C, with SMD18's radii for Br and I and at least 2 Å for each metal. Elements past Kr have def2's scalar-relativistic core potentials, and there is no other relativity, no spin–orbit coupling and no counterpoise correction. The second continuum is C-PCM, with 1.2 times the van der Waals radii (1.32 Å for H, and at least 2.4 Å for metals) and no surface tensions. The values in a vacuum are on the same structures. There most ions with two or more negative charges don't bind their last electrons, which only the basis holds in. CCSD(T) is a composite estimate of its basis limit in a vacuum, with ωB97M-V's solvation energy added: Hartree–Fock in quadruple zeta, MP2's correlation extrapolated from triple and quadruple zeta (both by PySCF), and Psi4's DLPNO-CCSD(T) less its local MP2 in triple zeta, with its normal cut-offs, but for a tight one on pairs and looser ones on triples. The bases are jun-cc-pV(n+d)Z for H, B to F and Al to Cl, cc-pwCVnZ for the d block, and aug-cc-pwCVnZ less its highest diffuse shell for the heavier p block, with core potentials from Cu on. The d block's outer cores and the heavier p block's d shells are correlated, and other cores are frozen. On 14 small reactions of ours, the local approximation was 0.014 eV (0.6% of their mean size) from canonical CCSD(T) on average, and at most 0.04 eV (3%), and bound every complex a little too weakly.", "charges_and_bond_orders": "Charges, Wiberg's bond orders (both in intrinsic atomic orbitals) and frontier levels are ωB97M-V's in SMD. Atoms are numbered by their lines in that point's own structure, and angles are in degrees.", "free_energies": "A free energy adds to each method's energy the zero-point and thermal terms of a rigid rotor and harmonic oscillator, with Grimme's free-rotor entropy for soft modes, at 1 mol/L. Each state is the lowest arrangement that was found for it, with no symmetry number or entropy of conformers, so values are for one bond. Changes of conformer and of hydrogen bonds, the moves of protons away from an intermediate's centre or within the reactants' and products' complexes, and a metal's uptake of water are all taken to be fast.", "barriers_and_rates": "The barrier is the largest rise in free energy along the path, from the separate reactants, their complex, or any intermediate that is reached before that rise's top. B3LYP-D4, with estimated thermal terms, judges which minima off the path are so reached. But where such a minimum seemed deep enough to raise the barrier, and its way in lay within about 30 kJ/mol of that top, ωB97M-V at 25 °C settles it for all methods. Every method's barrier is along the path that is lowest by ωB97M-V, which needn't be its own lowest. Rates are Eyring's, with no tunnelling or recrossing. The continuum is that of pure water at 25 °C at every temperature, which is a rough stand-in for a hot or concentrated bath, and its own entropy is counted in the energy. Bringing molecules together costs a gas's entropy here, so a barrier from the separate reactants probably grows too fast with temperature, by roughly 15 kJ/mol in 100 K, and these rates give no reliable activation energy."}, "known_errors": "These calculations missed their check against measurements, in every method. On 31 measured rates of molecules in water, ωB97M-V's barriers are 13 kJ/mol (17%) off on average, which is over a hundredfold in rate. It orders 49 of 53 clearly different pairs of molecules' rates rightly, but its differences are about as far off as the measured ones are large. Against 19 etch rates of Si, Ge and their compounds, each taken as one site's barrier, it's 27 kJ/mol (30%) off, and orders only 16 of 21 clear pairs rightly, so it doesn't predict selectivities. Its 22 activation energies are 30 kJ/mol (51%) too low on average. No molecule tested an oxidation, fluoride's attack on Si, or any bond of Si or Ge but Si–O, and nothing tested HfO₂, ZrO₂, a low-k film or any III–V compound but AlN. For metals, ωB97M-V's barriers are 15 kJ/mol (29%) too low on average for eight exchanges on dissolved Al and Ga. Against nine etch rates of metals' oxides they are 44 (54%) too low, and order only 8 of 14 clear pairs rightly. In our own tests, three new searches in place of the one, with an earlier and less thorough way of following them up, moved 102 barriers by 4 kJ/mol (6%) on average, 13 of them by over 10, and by at most 26. Converging and vibrating the structures again in a triple-zeta basis on every atom moved 21 smaller cases' barriers by 1.2 kJ/mol (1.4%) on average, and by at most 4. The forces leave out the grid's response. Adding it, on a finer grid, moved 34 structures' free energies by 0.3 kJ/mol on average (0.4% of a typical barrier), and by at most 3.", "separate_reactants": {"about": "The zero of every level is the cluster alone at 1 mol/L, and the etchant together with its waters at 1 mol/L, each in the continuum. The cluster's form has NH₂(Ga)(Ga) and OH(Ga) in place of the named form's NH(Ga)(Ga) and OH₂(Ga), since none was found that is clearly lower by ωB97M-V. Its metal has taken up no more water there, so the other levels include any that it then binds.", "cluster": {"centre": "Ga6", "centre's_charge": 1.39, "centre's_neighbours": [{"atoms": "Ga6–N5", "group": "NH₂(Ga), which leaves", "length_ang": 1.963, "bond_order": 0.54, "charge": -0.96, "hydrogen_bonds_accepted": 0}, {"atoms": "Ga6–O7", "group": "OH₂", "length_ang": 1.975, "bond_order": 0.42, "charge": -0.71, "hydrogen_bonds_accepted": 0, "angle_from_the_leaving_atom": 96}, {"atoms": "Ga6–O8", "group": "OH", "length_ang": 1.833, "bond_order": 0.71, "charge": -0.95, "hydrogen_bonds_accepted": 0, "angle_from_the_leaving_atom": 109}, {"atoms": "Ga6–O9", "group": "OH", "length_ang": 1.825, "bond_order": 0.74, "charge": -0.92, "hydrogen_bonds_accepted": 0, "angle_from_the_leaving_atom": 119}], "highest_filled_eV": -10.765, "lowest_empty_eV": 0.337}, "etchant_with_its_waters": {"molecules": "NH₃ + 3 H₂O", "highest_filled_eV": -10.594, "imaginary_modes_counted_as_real_per_cm": ["14i"]}}, "mechanism": "binding first: the metal takes a new group, beside its waters or in place of one, and the bond breaks afterwards", "lowest_path_found": [{"point": "the reactants' complex", "molecules": "Ga₂H₈NO₆⁻ + NH₄⁺ + 3 H₂O", "free_energy_at_25_C_kJ_per_mol": {"ωB97M-V": -20.0, "PBE0-D3(BJ)": -26.5, "r²SCAN-D4": -27.8, "LC-ωPBE-D3(BJ)": -20.5, "ωB97M-V in C-PCM": -26.3}, "energy_without_thermal_terms_by_ωB97M-V_kJ_per_mol": -102.0, "centre": "Ga6", "centre's_charge": 1.35, "centre's_neighbours": [{"atoms": "Ga6–N5", "group": "NH₂(Ga), which leaves", "length_ang": 1.968, "bond_order": 0.53, "charge": -0.95, "hydrogen_bonds_accepted": 0}, {"atoms": "Ga6–O7", "group": "OH", "length_ang": 1.867, "bond_order": 0.61, "charge": -0.88, "hydrogen_bonds_accepted": 2, "angle_from_the_leaving_atom": 104}, {"atoms": "Ga6–O8", "group": "OH", "length_ang": 1.858, "bond_order": 0.66, "charge": -0.9, "hydrogen_bonds_accepted": 1, "angle_from_the_leaving_atom": 112}, {"atoms": "Ga6–O9", "group": "OH", "length_ang": 1.862, "bond_order": 0.66, "charge": -0.9, "hydrogen_bonds_accepted": 1, "angle_from_the_leaving_atom": 104}]}, {"point": "saddle 1", "what": "Between the two ends of its descents, Ga6–N10 forms.", "unstable_mode_per_cm": "92i", "that_mode_mostly_changes": ["Ga6–N10"], "free_energy_at_25_C_kJ_per_mol": {"ωB97M-V": 18.4, "PBE0-D3(BJ)": 16.9, "r²SCAN-D4": 11.9, "LC-ωPBE-D3(BJ)": 22.8, "ωB97M-V in C-PCM": 14.5}, "energy_without_thermal_terms_by_ωB97M-V_kJ_per_mol": -57.5, "centre": "Ga6", "centre's_charge": 1.32, "centre's_neighbours": [{"atoms": "Ga6–N5", "group": "NH₂(Ga), which leaves", "length_ang": 1.977, "bond_order": 0.51, "charge": -0.95, "hydrogen_bonds_accepted": 0}, {"atoms": "Ga6–O7", "group": "OH", "length_ang": 1.842, "bond_order": 0.71, "charge": -0.93, "hydrogen_bonds_accepted": 0, "angle_from_the_leaving_atom": 115}, {"atoms": "Ga6–O8", "group": "OH", "length_ang": 1.881, "bond_order": 0.59, "charge": -0.87, "hydrogen_bonds_accepted": 1, "angle_from_the_leaving_atom": 106}, {"atoms": "Ga6–O9", "group": "OH", "length_ang": 1.881, "bond_order": 0.6, "charge": -0.86, "hydrogen_bonds_accepted": 2, "angle_from_the_leaving_atom": 104}, {"atoms": "Ga6–N10", "group": "NH₃", "length_ang": 3.049, "bond_order": 0.1, "charge": -0.84, "hydrogen_bonds_accepted": 0, "angle_from_the_leaving_atom": 74}]}, {"point": "intermediate 1", "what": "an intermediate with the bond whole, and a new group other than water on the metal", "molecules": "Ga₂H₁₂N₂O₆ + 3 H₂O", "free_energy_at_25_C_kJ_per_mol": {"ωB97M-V": -20.2, "PBE0-D3(BJ)": -19.1, "r²SCAN-D4": -25.0, "LC-ωPBE-D3(BJ)": -17.8, "ωB97M-V in C-PCM": -24.6}, "energy_without_thermal_terms_by_ωB97M-V_kJ_per_mol": -98.7, "centre": "Ga6", "centre's_charge": 1.29, "centre's_neighbours": [{"atoms": "Ga6–N5", "group": "NH₂(Ga), which leaves", "length_ang": 1.994, "bond_order": 0.5, "charge": -0.95, "hydrogen_bonds_accepted": 0}, {"atoms": "Ga6–O7", "group": "OH", "length_ang": 1.871, "bond_order": 0.63, "charge": -0.9, "hydrogen_bonds_accepted": 1, "angle_from_the_leaving_atom": 118}, {"atoms": "Ga6–O8", "group": "OH", "length_ang": 1.861, "bond_order": 0.69, "charge": -0.94, "hydrogen_bonds_accepted": 0, "angle_from_the_leaving_atom": 118}, {"atoms": "Ga6–O9", "group": "OH₂", "length_ang": 2.157, "bond_order": 0.32, "charge": -0.73, "hydrogen_bonds_accepted": 0, "angle_from_the_leaving_atom": 87}, {"atoms": "Ga6–N10", "group": "NH₃", "length_ang": 2.097, "bond_order": 0.4, "charge": -0.77, "hydrogen_bonds_accepted": 0, "angle_from_the_leaving_atom": 94}]}, {"point": "saddle 2", "what": "Between the two ends of its descents, Ga6–N5 breaks.", "unstable_mode_per_cm": "108i", "that_mode_mostly_changes": ["N5–Ga6"], "free_energy_at_25_C_kJ_per_mol": {"ωB97M-V": 37.0, "PBE0-D3(BJ)": 36.1, "r²SCAN-D4": 28.4, "LC-ωPBE-D3(BJ)": 43.9, "ωB97M-V in C-PCM": 28.2}, "energy_without_thermal_terms_by_ωB97M-V_kJ_per_mol": -42.3, "centre": "Ga6", "centre's_charge": 1.31, "centre's_neighbours": [{"atoms": "Ga6–N5", "group": "NH₂(Ga), which leaves", "length_ang": 3.035, "bond_order": 0.1, "charge": -0.99, "hydrogen_bonds_accepted": 1}, {"atoms": "Ga6–O7", "group": "OH", "length_ang": 1.856, "bond_order": 0.64, "charge": -0.9, "hydrogen_bonds_accepted": 1, "angle_from_the_leaving_atom": 89}, {"atoms": "Ga6–O8", "group": "OH", "length_ang": 1.842, "bond_order": 0.7, "charge": -0.94, "hydrogen_bonds_accepted": 0, "angle_from_the_leaving_atom": 71}, {"atoms": "Ga6–O9", "group": "OH", "length_ang": 1.871, "bond_order": 0.6, "charge": -0.88, "hydrogen_bonds_accepted": 1, "angle_from_the_leaving_atom": 80}, {"atoms": "Ga6–N10", "group": "NH₃", "length_ang": 2.029, "bond_order": 0.46, "charge": -0.77, "hydrogen_bonds_accepted": 0, "angle_from_the_leaving_atom": 171}]}, {"point": "the products' complex", "molecules": "2 GaH₆NO₃ + 3 H₂O", "free_energy_at_25_C_kJ_per_mol": {"ωB97M-V": -29.7, "PBE0-D3(BJ)": -33.6, "r²SCAN-D4": -35.4, "LC-ωPBE-D3(BJ)": -30.7, "ωB97M-V in C-PCM": -28.1}, "energy_without_thermal_terms_by_ωB97M-V_kJ_per_mol": -106.8, "centre": "Ga6", "centre's_charge": 1.38, "centre's_neighbours": [{"atoms": "Ga6–N5", "group": "NH₃(Ga), which leaves", "length_ang": 4.197, "bond_order": 0, "charge": -0.79, "hydrogen_bonds_accepted": 0}, {"atoms": "Ga6–O7", "group": "OH", "length_ang": 1.846, "bond_order": 0.7, "charge": -0.94, "hydrogen_bonds_accepted": 0}, {"atoms": "Ga6–O8", "group": "OH", "length_ang": 1.852, "bond_order": 0.65, "charge": -0.89, "hydrogen_bonds_accepted": 1}, {"atoms": "Ga6–O9", "group": "OH", "length_ang": 1.856, "bond_order": 0.62, "charge": -0.86, "hydrogen_bonds_accepted": 2}, {"atoms": "Ga6–N10", "group": "NH₃", "length_ang": 1.994, "bond_order": 0.48, "charge": -0.79, "hydrogen_bonds_accepted": 0}]}], "barrier": {"at_25_C_kJ_per_mol": {"ωB97M-V": 57.2, "PBE0-D3(BJ)": 62.6, "r²SCAN-D4": 56.2, "LC-ωPBE-D3(BJ)": 64.4, "ωB97M-V in C-PCM": 54.5}, "range_over_the_methods_kJ_per_mol": 9.9, "that_range_as_percent_of_ωB97M-V's_barrier": 17, "by_ωB97M-V_it_runs": "from intermediate 1 to saddle 2", "its_parts_by_ωB97M-V_kJ_per_mol": {"energy_in_a_vacuum": 23.7, "the_continuum": 32.7, "zero_point_energy": -2.4, "thermal_enthalpy": -3.3, "minus_T_times_entropy": 6.5}, "the_same_rise_by_the_structures'_B3LYP-D4_kJ_per_mol": 57.3}, "rates": [{"celsius": 25, "barrier_by_ωB97M-V_kJ_per_mol": 57.2, "log10_of_the_rate_per_second_with_1_mol_per_L_of_etchant": {"ωB97M-V": 2.8, "PBE0-D3(BJ)": 1.8, "r²SCAN-D4": 2.9, "LC-ωPBE-D3(BJ)": 1.5, "ωB97M-V in C-PCM": 3.3}}, {"celsius": 80, "barrier_by_ωB97M-V_kJ_per_mol": 58.3, "log10_of_the_rate_per_second_with_1_mol_per_L_of_etchant": {"ωB97M-V": 4.2, "PBE0-D3(BJ)": 3.5, "r²SCAN-D4": 4.5, "LC-ωPBE-D3(BJ)": 3.2, "ωB97M-V in C-PCM": 4.7}}], "net_reaction": {"about": "That bond's reaction with the neutral reagent, between separate molecules in the continuum with no explicit water, each at 1 mol/L but for water, which is pure. The form of [OH][Ga]([OH])(<-[OH2])[NH][Ga]([OH])([OH])<-[OH2] that is used has NH₂(Ga)(Ga) and OH(Ga) in place of the named form's NH(Ga)(Ga) and OH₂(Ga), since none was found that is clearly lower by ωB97M-V. The form of [NH2][Ga]([OH])([OH])<-[OH2] that is used has NH₃(Ga) and OH(Ga) in place of the named form's NH₂(Ga) and OH₂(Ga), since none was found that is clearly lower by ωB97M-V. Against eight measured equilibria, ωB97M-V's net reactions are 28 kJ/mol (109%) too favourable for the four in which HF replaces a borate's OH, and 6 (47%) off on average for the rest.", "smiles": "N + [OH][Ga]([OH])(<-[OH2])[NH][Ga]([OH])([OH])<-[OH2] >> [NH2][Ga]([OH])([OH])<-[OH2] + [NH2][Ga]([OH])([OH])<-[OH2]", "free_energy_at_25_C_kJ_per_mol": {"ωB97M-V": -52.2, "PBE0-D3(BJ)": -49.7, "r²SCAN-D4": -49.0, "LC-ωPBE-D3(BJ)": -55.7, "CCSD(T)": -56.2, "ωB97M-V in C-PCM": -42.9}, "energy_without_thermal_terms_by_ωB97M-V_kJ_per_mol": -35.0}, "starts_in_the_search": 11575, "series": ["M(OH)₂(H₂O)–NHM(OH)₂(H₂O), in which what changes is the element M", "Ga(OH)₂(H₂O)–NHGa(OH)₂(H₂O) with each etchant"], "structures_ang": {"the separate cluster": ["O -0.517 -1.581 -1.218", "Ga 0.485 -1.435 0.378", "O -0.716 -1.233 1.777", "O 1.844 -2.663 0.526", "N 1.234 0.393 0.251", "Ga -0.198 1.701 -0.057", "O -0.881 0.864 -1.710", "O -1.450 1.530 1.270", "O 0.253 3.384 -0.599", "H -0.039 -2.058 -1.913", "H -1.351 -1.961 1.838", "H 1.505 -3.556 0.693", "H -1.798 1.090 -1.943", "H 1.934 0.441 -0.496", "H -0.809 -0.175 -1.631", "H -1.407 0.604 1.590", "H 0.181 4.025 0.124", "H 1.729 0.631 1.117"], "the reactants' complex": ["O 0.992 -1.842 0.448", "Ga 0.484 -1.109 -1.184", "O -0.656 -2.368 -1.940", "O 1.890 -0.586 -2.283", "N -0.462 0.587 -0.813", "Ga -0.179 1.410 0.952", "O 1.494 0.773 1.482", "O -0.079 3.262 0.850", "O -1.588 0.776 1.991", "N -1.472 -2.000 1.775", "O 3.126 1.281 -0.682", "O -2.967 -2.588 -0.586", "O 1.689 3.620 -1.271", "H 1.363 -1.114 0.987", "H -0.766 -2.235 -2.893", "H 2.465 -1.330 -2.518", "H -1.603 1.175 2.874", "H -1.468 0.431 -0.937", "H 1.767 1.091 2.354", "H -0.952 3.663 0.718", "H -0.200 1.267 -1.534", "H -2.148 -2.272 1.031", "H -1.592 -2.583 2.607", "H -1.604 -0.984 2.004", "H -0.505 -2.098 1.377", "H 2.769 0.609 -1.312", "H 2.626 1.103 0.152", "H -3.539 -1.846 -0.835", "H -2.150 -2.486 -1.149", "H 1.026 3.577 -0.543", "H 2.238 2.815 -1.125"], "saddle 1": ["O -0.674 -3.075 -1.720", "Ga -0.040 -1.363 -1.563", "O 0.638 -0.470 -3.026", "O 1.348 -1.380 -0.198", "N -1.453 -0.223 -0.848", "Ga -1.131 0.652 0.894", "O -2.649 1.197 1.783", "O 0.084 -0.449 1.817", "O -0.125 2.181 0.458", "N -2.707 -1.883 1.515", "O 2.185 1.882 1.831", "O 1.255 2.010 -1.946", "O 3.078 0.566 -0.440", "H -0.001 -3.682 -2.064", "H 1.436 -0.884 -3.387", "H 0.914 -1.098 0.693", "H -2.686 -2.071 2.520", "H -1.639 0.514 -1.537", "H -3.160 0.386 1.938", "H 0.719 0.097 2.309", "H -2.319 -0.765 -0.774", "H -0.631 3.001 0.556", "H -3.610 -2.224 1.177", "H -1.996 -2.489 1.099", "H 2.599 2.723 2.074", "H 1.340 2.122 1.364", "H 2.920 1.012 0.427", "H 0.980 1.177 -2.398", "H 0.688 2.074 -1.139", "H 2.066 -0.676 -0.346", "H 2.570 1.136 -1.068"], "intermediate 1": ["O -0.619 -1.816 -1.299", "Ga -1.343 -1.126 0.277", "O -3.075 -0.568 -0.092", "O -1.218 -2.318 1.705", "N -0.199 0.391 0.771", "Ga 0.655 1.442 -0.692", "O -0.205 1.491 -2.353", "O 2.314 2.213 -0.349", "O 1.615 -0.390 -1.304", "N -0.321 3.223 -0.170", "O 3.008 -1.259 0.831", "O 1.345 -2.998 2.086", "O -2.908 1.527 -1.892", "H -0.606 -2.784 -1.304", "H 2.172 -0.732 -0.551", "H -1.789 -3.092 1.591", "H 3.132 -0.495 1.414", "H -0.733 1.011 1.387", "H 0.033 0.736 -2.908", "H 3.039 1.608 -0.561", "H 0.379 -2.767 1.975", "H 0.876 -1.056 -1.407", "H -0.040 3.985 -0.792", "H -0.116 3.527 0.786", "H -1.338 3.134 -0.250", "H -3.016 0.797 -1.237", "H 2.398 -1.867 1.327", "H 1.488 -3.043 3.043", "H -3.546 -0.309 0.715", "H 0.559 0.019 1.353", "H -1.941 1.517 -2.098"], "saddle 2": ["O 1.073 1.876 -0.167", "Ga 2.572 0.609 -0.384", "O 1.870 -0.366 -1.820", "O 4.008 1.602 -0.989", "N 2.544 -0.356 1.234", "Ga -0.406 -1.069 1.296", "O -0.272 -1.606 -0.476", "O 0.478 -2.000 2.616", "O -0.502 0.787 1.508", "N -2.312 -1.678 1.632", "O -3.022 1.388 0.427", "O -0.068 1.428 -2.580", "O -2.167 -0.168 -1.664", "H 0.560 1.899 -1.023", "H 2.535 -0.852 -2.329", "H 3.227 -1.117 1.218", "H 4.583 1.868 -0.257", "H 2.792 0.234 2.032", "H 0.524 -1.270 -0.945", "H 1.404 -1.719 2.514", "H 0.416 1.485 0.535", "H -1.394 1.094 1.229", "H -2.659 -1.377 2.548", "H -2.392 -2.699 1.601", "H -2.953 -1.302 0.927", "H -2.808 0.851 -0.374", "H -3.115 2.297 0.104", "H 0.620 0.720 -2.566", "H -0.897 0.944 -2.365", "H -2.743 -0.708 -2.225", "H -1.495 -0.794 -1.257"], "the products' complex": ["O 0.543 -0.568 -2.281", "Ga 1.304 0.795 -1.261", "O 2.556 1.813 -2.153", "O 2.108 0.234 0.302", "N -0.283 1.912 -0.764", "Ga -1.206 -1.767 1.034", "O -1.898 -3.075 2.138", "O -2.442 -0.588 0.319", "O 0.147 -0.863 1.927", "N -0.393 -2.631 -0.567", "O -2.209 -0.232 -2.383", "O 2.360 2.486 1.772", "O -0.355 1.821 2.192", "H 1.128 -0.877 -2.989", "H 2.251 2.061 -3.038", "H 1.456 -0.228 0.880", "H -0.428 1.916 0.263", "H -1.138 1.556 -1.205", "H -2.711 -3.455 1.773", "H -2.474 0.247 0.809", "H 0.456 -1.333 2.716", "H -0.165 2.885 -1.062", "H -1.083 -3.183 -1.087", "H 0.365 -3.268 -0.304", "H -0.001 -1.919 -1.223", "H -2.342 -0.361 -1.412", "H -1.243 -0.375 -2.499", "H 2.373 1.642 1.242", "H 2.984 2.342 2.499", "H 0.563 2.170 2.186", "H -0.224 0.841 2.176"]}, "run_times": ["search by a learned potential (OrbMol-v2) plus a model of solvation (31 atoms): 806 s on 32 vCPUs (AMD EPYC).", "convergence of saddles, with the descents to their ends, by B3LYP-D4 in C-PCM water, in PySCF, 3 runs (31 atoms): 401 to 1,015 s each on 16 vCPUs (AMD EPYC).", "relaxation of the lowest candidates by B3LYP-D4 in C-PCM water, in PySCF, 4 runs (31 atoms): 118 to 817 s each on 16 vCPUs (AMD EPYC, Intel Xeon).", "search by a learned potential (OrbMol-v2) plus a model of solvation, 10 runs (11 to 31 atoms): 32 to 1,239 s each on 16 vCPUs (AMD EPYC, Intel Xeon).", "vibrations by B3LYP-D4 in C-PCM water, in PySCF, 6 runs (31 atoms): 855 to 1,204 s each on 32 vCPUs (AMD EPYC, Intel Xeon).", "def2-TZVPD single points in PySCF, in four functionals in SMD water, and in ωB97M-V also in C-PCM and a vacuum, 7 runs (31 atoms): 846 to 1,232 s each on 8 vCPUs (AMD EPYC, Intel Xeon).", "relaxation of the lowest candidates by B3LYP-D4 in C-PCM water, in PySCF (18 atoms): 242 s on 8 vCPUs (Intel Xeon).", "vibrations by B3LYP-D4 in C-PCM water, in PySCF (18 atoms): 504 s on 16 vCPUs (AMD EPYC).", "relaxation of the lowest candidates by B3LYP-D4 in C-PCM water, in PySCF, 3 runs (4 to 13 atoms): 19 to 157 s each on 4 vCPUs (Intel Xeon).", "vibrations by B3LYP-D4 in C-PCM water, in PySCF, 3 runs (4 to 13 atoms): 12 to 186 s each on 4 vCPUs (AMD EPYC).", "search by a learned potential (OrbMol-v2) plus a model of solvation (4 atoms): 14 s on 4 vCPUs (AMD EPYC).", "def2-TZVPD single points in PySCF, in four functionals in SMD water, and in ωB97M-V also in C-PCM and a vacuum, 4 runs (4 to 18 atoms): 14 to 418 s each on 4 vCPUs (AMD EPYC)."]}